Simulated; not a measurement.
{"formula": "HfAu8", "space_group": "I4/mmm", "property": "electric field gradients and quadrupole couplings", "method": {"name": "r²SCAN", "program": "dft", "known_error": "These runs use's own PAW data, which differ from the ground state's."}, "notes": ["The gradients are for atoms at rest. Vzz is the tensor's principal value of largest size. A coupling is the size of eQVzz/h, for the isotope's tabulated quadrupole moment Q (Stone, IAEA, INDC(NDS)-0833, 2021). A site's number counts its element's sites in the structure's order.", "Spin–orbit coupling is left out, which can move the gradients at and beside Hf and Au. In our tests it moved some heavy elements' by next to nothing, and Bi's in Bi₂Se₃ by over half."], "caution": "Some of these results are doubtful; see the notes after them.", "values": {"sites": {"Hf": {"Vzz_1e21_V_per_m2": -6.63, "asymmetry": 0.0, "isotope": "177Hf", "quadrupole_coupling_size_MHz": 540, "highest_NQR_line_MHz": 116}, "Au1": {"Vzz_1e21_V_per_m2": -8.07, "asymmetry": 0.85, "Vzz_axis": "at right angles to c", "isotope": "197Au", "quadrupole_coupling_size_MHz": 107, "highest_NQR_line_MHz": 59.4}, "Au2": {"Vzz_1e21_V_per_m2": 6.42, "asymmetry": 0.24, "Vzz_axis": "at right angles to c (along its bonds to Au and Hf)", "isotope": "197Au", "quadrupole_coupling_size_MHz": 84.9, "highest_NQR_line_MHz": 42.8}}}, "structure": {"cell": {"a": 8.909, "c": 4.059}, "sites": [["Hf", "2a", 0, 0, 0], ["Au", "8h", 0.3372, 0.3372, 0], ["Au", "8i", 0.3298, 0, 0]], "relaxed_in": "r²SCAN", "starting_structure": "a calculated one from the Alexandria database"}, "ground_state": {"method": "r²SCAN", "program": "dft", "energy_above_hull_meV_per_atom": 64, "magnetic_order": "none"}, "notes_on_the_results": {"notes": ["By Löwdin's projections in the DFT code, Au1's d orbitals hold 9.67 electrons, and dxy + dx²−y² − (dxz + dyz)/2 − dz² is −0.05, with z along the axis of Vzz; Au2's d orbitals hold 9.73 electrons, and dxy + dx²−y² − (dxz + dyz)/2 − dz² is +0.05, with z along the axis of Vzz. These counts move charge from anions to cations, so they compare only between sites with like neighbours, and to about 0.03 electron. A positive imbalance makes Vzz more positive, but uneven p orbitals, which aren't counted, often outweigh it.", "The gradient at Au1 and Au2 is less sure than the known error says. Those of linear gold(I) were 11 to 38% too small, and those of square-planar gold(III) up to 1.9 mm/s off, most of all where the measured one is near zero.", "At Hf, a coarser mesh of k-points may change the gradient by up to a quarter, or by 0.04 × 10²¹ V/m² where it is small.", "Where the asymmetry is near 1, Vzz's sign and axis say little."]}, "run_times": {"this_property": ["r²SCAN single point with electric field gradients (9 atoms, 2,560 k-points): 75 s on 4 vCPUs (Intel Xeon).", "r²SCAN single point with electric field gradients on a coarser k-mesh as a check (9 atoms, 1,296 k-points): 87 s on 4 vCPUs (Intel Xeon).", "r²SCAN single point (9 atoms, 648 k-points): 27 s on 4 vCPUs (AMD EPYC).", "Together these used 13 vCPU-minutes."]}}